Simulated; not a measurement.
{"formula": "KPb2CrBr8", "space_group": "P2/m", "property": "magnetic ground state among collinear orders", "method": {"name": "r²SCAN+U+rVV10 (U = 1 eV on Cr)", "program": "dft", "known_error": "On oxides and halides with a U in our tests, it told rightly whether a magnet has a net moment or is an antiferromagnet in 158 of 184, missed measured ordered moments by 0.3 μB on average, and gave an order to 10 of 11 that really have none. Its competing phases and elements may have used any of our builds. Put on one zero, their energies agreed within 0.13 meV per atom in nine of ten, but about one magnetic run in fifty ended in another state."}, "notes": ["The moments are spins alone, and a site's is that within a sphere whose radius is about 0.4 of its atom's shortest bond.", "The values with spin–orbit coupling rest on a further run, with no atom moved and the spins started along c. All the others leave it out.", "In our tests on five chlorides and bromides, the gap in r²SCAN with a U was up to 1.5 eV too narrow."], "caution": "Some of these results are doubtful; see the notes after them.", "values": {"magnetic_order": "antiferromagnetic", "kind_of_order_is_decided_in_this_method": true, "net_moment_μB_per_formula_unit": 0.0, "site_moments_μB": {"Cr": [2.93, -2.93]}, "with_spin_orbit": {"sizes_of_spin_moments_μB": {"Cr": 2.93}}, "without_it_on_the_same_k_points": {"sizes_of_spin_moments_μB": {"Cr": 2.93}}, "list_of_orders": [{"order": "the ground state's order (spins opposed in all of the Cr–Cr pairs at 6.55 Å, all at 6.88 Å and all at 8.80 Å)", "energy_meV_per_magnetic_atom": -1.9}, {"order": "spins opposed in all of the Cr–Cr pairs at 6.55 Å, all at 6.88 Å and none at 8.80 Å", "energy_meV_per_magnetic_atom": -1.7}, {"order": "spins opposed in all of the Cr–Cr pairs at 6.55 Å, none at 6.88 Å and none at 8.80 Å", "energy_meV_per_magnetic_atom": -1.6}, {"order": "spins opposed in all of the Cr–Cr pairs at 6.55 Å, none at 6.88 Å and all at 8.80 Å", "energy_meV_per_magnetic_atom": -1.6}, {"order": "parallel spins", "energy_meV_per_magnetic_atom": 0}]}, "structure": {"cell": {"a": 6.547, "b": 8.798, "c": 6.882, "beta": 91.34}, "sites": [["K", "1a", 0, 0, 0], ["Pb", "2l", 0.5, 0.2612, 0.5], ["Cr", "1b", 0, 0.5, 0], ["Br", "2m", 0.2599, 0, 0.6274], ["Br", "2n", 0.2045, 0.5, 0.6889], ["Br", "4o", 0.2355, 0.2966, 0.1359]], "relaxed_in": "r²SCAN+U+rVV10 (U = 1 eV on Cr)", "starting_structure": "a calculated one from the Alexandria database"}, "ground_state": {"method": "r²SCAN+U+rVV10", "program": "dft", "energy_above_hull_meV_per_atom": 96}, "notes_on_the_results": {"notes": ["By their coarse meshes of k-points, the list's energies can be several meV off.", "Spins are opposed in all of the Cr–Cr pairs at 6.55 Å and in all at 6.88 Å. The spins form alternating (1 1 −1) layers, 4.2 Å apart. With its spins parallel, the net moment is 3.00 μB per formula unit, which counts the spin outside the spheres too.", "This is the lowest state found from nine collinear starts. The list's distances and energies, per Cr, are from rougher runs with fewer k-points, on the structure relaxed from parallel spins. With the full k-points, and relaxed only where that promised a gain, this state lies 1.9 meV per Cr below parallel spins. Relaxing this order promised next to no gain, so its structure is the one to which the parallel start relaxed. The list leaves out further states, from −0.9 up."]}}